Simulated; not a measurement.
{"formula": "Na3TiCl6", "space_group": "P2_1/c", "property": "electric field gradients and quadrupole couplings", "method": {"name": "r²SCAN+U (U = 1.4 eV on Ti)", "program": "dft", "known_error": "In our tests on 74 crystals, none a known magnet or with a U, 83 quadrupole couplings lay typically 10% from the measured ones, but small ones can be far off, and in four salts with nearly degenerate d orbitals Fe's Mössbauer splittings were mostly 1.6 to 3 times too large."}, "notes": ["The gradients are for atoms at rest. Vzz is the tensor's principal value of largest size. A coupling is the size of eQVzz/h, for the isotope's tabulated quadrupole moment Q (Stone, IAEA, INDC(NDS)-0833, 2021). A site's number counts its element's sites in the structure's order.", "The gradients are those of the magnetic state, whose order, uneven filling of the orbitals or slight distortion can give a site a gradient or an asymmetry that the structure's symmetry forbids. Where it makes a site's atoms differ, the largest is given. An NQR line leaves out the hyperfine field of that order, which would split it.", "The remaining notes are on the crystal's structure and ground state.", "In our tests on five chlorides and bromides, the gap in r²SCAN with a U was up to 1.5 eV too narrow.", "r²SCAN+U can choose the wrong magnetic order, or give one to a crystal that really has none.", "A U can give moments to a compound with one d electron that really has none, as it does the metal SrVO₃, and VO₂, whose ions really pair."], "caution": "Some of these results are doubtful; see the notes after them.", "values": {"sites": {"Na1": {"Vzz_1e21_V_per_m2": -0.31, "asymmetry": 0.98, "isotope": "23Na", "quadrupole_coupling_size_MHz": 0.791, "highest_NQR_line_MHz": 0.455}, "Na2": {"Vzz_1e21_V_per_m2": -0.49, "asymmetry": 0.88, "isotope": "23Na", "quadrupole_coupling_size_MHz": 1.24, "highest_NQR_line_MHz": 0.696}, "Ti": {"Vzz_1e21_V_per_m2": 9.14, "asymmetry": 0.04, "isotope": "49Ti", "quadrupole_coupling_size_MHz": 54.6, "highest_NQR_line_MHz": 11.7}, "Cl1": {"Vzz_1e21_V_per_m2": 6.72, "asymmetry": 0.4, "Vzz_axis": "towards a neighbouring Ti", "isotope": "35Cl", "quadrupole_coupling_size_MHz": 13.3, "highest_NQR_line_MHz": 6.81}, "Cl2": {"Vzz_1e21_V_per_m2": 7.86, "asymmetry": 0.05, "Vzz_axis": "towards a neighbouring Ti", "isotope": "35Cl", "quadrupole_coupling_size_MHz": 15.5, "highest_NQR_line_MHz": 7.76}, "Cl3": {"Vzz_1e21_V_per_m2": 7.25, "asymmetry": 0.29, "Vzz_axis": "towards a neighbouring Ti", "isotope": "35Cl", "quadrupole_coupling_size_MHz": 14.3, "highest_NQR_line_MHz": 7.26}}}, "structure": {"cell": {"a": 6.637, "b": 7.084, "c": 11.769, "beta": 123.78}, "sites": [["Na", "2a", 0, 0, 0], ["Na", "4e", 0.2099, 0.0857, 0.7445], ["Ti", "2d", 0.5, 0, 0.5], ["Cl", "4e", 0.1343, 0.1775, 0.4356], ["Cl", "4e", 0.2665, 0.7074, 0.4295], ["Cl", "4e", 0.4057, 0.0509, 0.2696]], "relaxed_in": "r²SCAN+U (U = 1.4 eV on Ti)", "starting_structure": "a calculated one from the Materials Project"}, "ground_state": {"method": "r²SCAN+U", "program": "dft", "energy_above_hull_meV_per_atom": 2, "magnetic_order": "ferromagnetic", "kind_of_order_is_decided_in_this_method": false}, "notes_on_the_results": {"notes": ["By Löwdin's projections, Cl1's p orbital along the axis of Vzz holds 1.80 electrons, and the two across it 1.92 each on average; Cl2's p orbital along the axis of Vzz holds 1.79 electrons, and the two across it 1.92 each on average; Cl3's p orbital along the axis of Vzz holds 1.79 electrons, and the two across it 1.92 each on average. These counts move charge from anions to cations, so they compare only between sites with like neighbours, and to about 0.03 electron. In our tests an imbalance of under 0.2 electron followed the gradient poorly.", "Where the asymmetry is near 1, Vzz's sign and axis say little.", "The remaining notes are on the crystal's structure and ground state.", "The magnetic order is undecided, since the lowest states are too close to rank with confidence.", "The gap depends on the order: in r²SCAN+U and on the same k-points, another state, with opposed spins and no net moment, has a gap that is 0.12 eV wider.", "The electrons with a U may settle in several states, and this is the lowest that a search found in this cell."]}, "run_times": {"this_property": ["r²SCAN+U single point with electric field gradients (20 atoms, 96 k-points, spin-polarised): 39 s on 16 vCPUs (AMD EPYC).", "r²SCAN+U single point (20 atoms, 96 k-points, spin-polarised): 60 s on 16 vCPUs (Intel Xeon).", "Together these used 26 vCPU-minutes."]}}